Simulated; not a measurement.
{"formula": "BaMg3Ag2", "space_group": "C2/m", "property": "electric field gradients and quadrupole couplings", "method": {"name": "r²SCAN", "program": "dft", "known_error": "In our tests on 74 crystals, 83 quadrupole couplings of various elements lay typically 10% from the measured ones, and within 25% four times in five, though small ones can be far off."}, "notes": ["The gradients are for atoms at rest. Vzz is the tensor's principal value of largest size. A coupling is the size of eQVzz/h, for the isotope's tabulated quadrupole moment Q (Stone, IAEA, INDC(NDS)-0833, 2021). A site's number counts its element's sites in the structure's order."], "caution": "Some of these results are doubtful; see the notes after them.", "structure": {"cell": {"a": 17.292, "b": 4.596, "c": 8.863, "beta": 115.69}, "sites": [["Ba", "4i", 0.1502, 0, 0.0698], ["Mg", "4i", 0.0369, 0, 0.367], ["Mg", "4i", 0.3175, 0, 0.5523], ["Mg", "4i", 0.4079, 0, 0.3296], ["Ag", "4i", 0.1858, 0, 0.6608], ["Ag", "4i", 0.4819, 0, 0.8296]], "relaxed_in": "r²SCAN", "starting_structure": "a calculated one from the Alexandria database"}, "values": {"sites": {"Ba": {"Vzz_1e21_V_per_m2": -4.82, "asymmetry": 0.16, "isotope": "137Ba", "quadrupole_coupling_size_MHz": 27.5, "highest_NQR_line_MHz": 13.8}, "Mg1": {"Vzz_1e21_V_per_m2": 0.54, "asymmetry": 0.75, "Vzz_axis": "at 48° to its shortest bond (to Ag)", "isotope": "25Mg", "quadrupole_coupling_size_MHz": 2.59, "highest_NQR_line_MHz": 0.714}, "Mg2": {"Vzz_1e21_V_per_m2": -0.66, "asymmetry": 0.23, "Vzz_axis": "towards a neighbouring Mg", "isotope": "25Mg", "quadrupole_coupling_size_MHz": 3.15, "highest_NQR_line_MHz": 0.935}, "Mg3": {"Vzz_1e21_V_per_m2": 1.23, "asymmetry": 0.28, "Vzz_axis": "at 75° to its shortest bond (to Ag)", "isotope": "25Mg", "quadrupole_coupling_size_MHz": 5.92, "highest_NQR_line_MHz": 1.75}, "Ag1": {"Vzz_1e21_V_per_m2": 4.75, "asymmetry": 0.08}, "Ag2": {"Vzz_1e21_V_per_m2": -5.87, "asymmetry": 0.25}}}, "ground_state": {"method": "r²SCAN", "program": "dft", "energy_above_hull_meV_per_atom": 33, "magnetic_order": "none"}, "notes_on_the_results": {"notes": ["At Mg1, a coarser mesh of k-points changes the gradient by 5%.", "At Mg2, a coarser mesh of k-points changes the gradient by 6%.", "At Ba, Ag1 and Ag2, a coarser mesh of k-points may change the gradient by up to a quarter, or by 0.04 × 10²¹ V/m² where it is small.", "The remaining notes are on the crystal's structure and ground state.", "Another structure of this formula, one from Alexandria in space group P6/mmm, lies 26 meV per atom below the crystal."]}, "run_times": {"this_property": ["r²SCAN single point with electric field gradients, 2 runs (12 atoms): 12 s (588 k-points) and 12 s (324 k-points) on 16 vCPUs (AMD EPYC)."]}}